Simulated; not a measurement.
{"formula": "Th6PdSb2", "space_group": "P-62m", "property": "electric field gradients and quadrupole couplings", "method": {"name": "r²SCAN+rVV10", "program": "our DFT code", "known_error": "In our tests on 74 crystals, 83 quadrupole couplings of various elements lay typically 10% from the measured ones, and within 25% four times in five, though small ones can be far off."}, "notes": ["The gradients are for atoms at rest. Vzz is the tensor's principal value of largest size. A coupling is the size of eQVzz/h, for the isotope's tabulated quadrupole moment Q (Stone, IAEA, INDC(NDS)-0833, 2021). A site's number counts its element's sites in the structure's order.", "Spin–orbit coupling is left out, which can move the gradients at and beside Th and Sb. In our tests it moved some heavy elements' by next to nothing, and Bi's in Bi₂Se₃ by over half.", "The gradient at Pd is what is left of large parts that cancel. In our repeats of gradients over 0.3 × 10²¹ V/m² that passed our other checks, our DFT code's and VASP's sizes differed by over a quarter at 3 of 36 sites of Pd and 12 of 55 of Pt.", "We haven't compared a gradient at Th1 and Th2 with measurement, so the known error doesn't cover it."], "caution": "Some of these results are doubtful; see the notes after them.", "structure": {"cell": {"a": 8.728, "c": 3.962}, "sites": [["Th", "3f", 0.4193, 0, 0], ["Th", "3g", 0.749, 0, 0.5], ["Pd", "1a", 0, 0, 0], ["Sb", "2d", "1/3", "2/3", 0.5]], "relaxed_in": "r²SCAN+rVV10", "starting_structure": "a calculated one from the Open Quantum Materials Database"}, "values": {"sites": {"Th1": {"Vzz_1e21_V_per_m2": 30.6, "asymmetry": 0.06, "isotope": "229Th", "quadrupole_coupling_size_MHz": 2301, "highest_NQR_line_MHz": 690}, "Th2": {"Vzz_1e21_V_per_m2": -10.6, "asymmetry": 0.31, "isotope": "229Th", "quadrupole_coupling_size_MHz": 798, "highest_NQR_line_MHz": 235}, "Pd": {"Vzz_1e21_V_per_m2": 10.6, "asymmetry": 0.0, "isotope": "105Pd", "quadrupole_coupling_size_MHz": 169, "highest_NQR_line_MHz": 50.6}, "Sb": {"Vzz_1e21_V_per_m2": -1.82, "asymmetry": 0.0, "Vzz_axis": "along c", "isotope": "121Sb", "quadrupole_coupling_size_MHz": 24.0, "highest_NQR_line_MHz": 7.19}}}, "ground_state": {"method": "r²SCAN+rVV10", "program": "our DFT code", "energy_above_hull_meV_per_atom": 0, "magnetic_order": "none"}, "notes_on_the_results": {"notes": ["By Löwdin's projections, Sb's p orbital along the axis of Vzz holds 1.20 electrons, and the two across it 1.17 each on average. These counts move charge from anions to cations, so they compare only between sites with like neighbours, and to about 0.03 electron. In our tests an imbalance of under 0.2 electron followed the gradient poorly.", "At Th1, Th2 and Pd, a coarser mesh of k-points may change the gradient by up to a quarter, or by 0.04 × 10²¹ V/m² where it is small."]}, "run_times": {"this_property": ["Our DFT code, r²SCAN+rVV10 single point with electric field gradients, 2 runs (9 atoms): 11 s (1,024 k-points) and 16 s (2,100 k-points) on 16 vCPUs (AMD EPYC).", "Our DFT code, r²SCAN+rVV10 single point (9 atoms, 468 k-points): 30 s on 4 vCPUs (AMD EPYC).", "Together these used 9.2 vCPU-minutes."]}}